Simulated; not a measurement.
{"formula": "C14H17N3", "space_group": "P-1", "property": "electric field gradients and quadrupole couplings", "method": {"name": "r²SCAN+rVV10", "program": "dft", "known_error": "In our tests on 74 crystals, 83 quadrupole couplings of various elements lay typically 10% from the measured ones, and within 25% four times in five, though small ones can be far off."}, "notes": ["The gradients are for atoms at rest. Vzz is the tensor's principal value of largest size. A coupling is the size of eQVzz/h, for the isotope's tabulated quadrupole moment Q (Stone, IAEA, INDC(NDS)-0833, 2021). A site's number counts its element's sites in the structure's order.", "Our tests had no ²H, and no ¹⁴N in a molecule. Where water or a CH₃, NH₃ or NH₄ group turns, a measured coupling is an average, and can be far smaller.", "The remaining notes are on the crystal's structure and ground state.", "In a crystal of molecules, the gap in r²SCAN+rVV10 was typically 35 to 45% narrower than by G₀W₀ in our tests."], "values": {"sites": {"C1": {"Vzz_1e21_V_per_m2": 1.64, "asymmetry": 0.08}, "C2": {"Vzz_1e21_V_per_m2": -3.27, "asymmetry": 0.54}, "C3": {"Vzz_1e21_V_per_m2": 1.3, "asymmetry": 0.45}, "C4": {"Vzz_1e21_V_per_m2": 3.67, "asymmetry": 0.31}, "C5": {"Vzz_1e21_V_per_m2": -3.25, "asymmetry": 0.56}, "C6": {"Vzz_1e21_V_per_m2": 1.92, "asymmetry": 0.3}, "C7": {"Vzz_1e21_V_per_m2": 1.03, "asymmetry": 0.72}, "C8": {"Vzz_1e21_V_per_m2": -3.6, "asymmetry": 0.07}, "C9": {"Vzz_1e21_V_per_m2": 3.79, "asymmetry": 0.18}, "C10": {"Vzz_1e21_V_per_m2": -3.03, "asymmetry": 0.48}, "C11": {"Vzz_1e21_V_per_m2": 0.42, "asymmetry": 0.52}, "C12": {"Vzz_1e21_V_per_m2": -0.58, "asymmetry": 0.75}, "C13": {"Vzz_1e21_V_per_m2": 1.23, "asymmetry": 0.17}, "C14": {"Vzz_1e21_V_per_m2": -3.53, "asymmetry": 0.04}, "H1": {"Vzz_1e21_V_per_m2": 2.73, "asymmetry": 0.04, "isotope": "2H", "quadrupole_coupling_size_MHz": 0.189, "highest_NQR_line_MHz": 0.143}, "H2": {"Vzz_1e21_V_per_m2": 2.86, "asymmetry": 0.1, "isotope": "2H", "quadrupole_coupling_size_MHz": 0.198, "highest_NQR_line_MHz": 0.153}, "H3": {"Vzz_1e21_V_per_m2": 2.69, "asymmetry": 0.04, "isotope": "2H", "quadrupole_coupling_size_MHz": 0.186, "highest_NQR_line_MHz": 0.141}, "H4": {"Vzz_1e21_V_per_m2": 2.66, "asymmetry": 0.04, "isotope": "2H", "quadrupole_coupling_size_MHz": 0.184, "highest_NQR_line_MHz": 0.14}, "H5": {"Vzz_1e21_V_per_m2": 2.78, "asymmetry": 0.01, "isotope": "2H", "quadrupole_coupling_size_MHz": 0.192, "highest_NQR_line_MHz": 0.145}, "H6": {"Vzz_1e21_V_per_m2": 2.64, "asymmetry": 0.04, "isotope": "2H", "quadrupole_coupling_size_MHz": 0.183, "highest_NQR_line_MHz": 0.139}, "H7": {"Vzz_1e21_V_per_m2": 2.73, "asymmetry": 0.06, "isotope": "2H", "quadrupole_coupling_size_MHz": 0.189, "highest_NQR_line_MHz": 0.144}, "H8": {"Vzz_1e21_V_per_m2": 2.72, "asymmetry": 0.08, "isotope": "2H", "quadrupole_coupling_size_MHz": 0.188, "highest_NQR_line_MHz": 0.145}, "H9": {"Vzz_1e21_V_per_m2": 2.74, "asymmetry": 0.09, "isotope": "2H", "quadrupole_coupling_size_MHz": 0.19, "highest_NQR_line_MHz": 0.147}, "H10": {"Vzz_1e21_V_per_m2": 2.73, "asymmetry": 0.03, "isotope": "2H", "quadrupole_coupling_size_MHz": 0.189, "highest_NQR_line_MHz": 0.143}, "H11": {"Vzz_1e21_V_per_m2": 2.8, "asymmetry": 0.02, "isotope": "2H", "quadrupole_coupling_size_MHz": 0.194, "highest_NQR_line_MHz": 0.146}, "H12": {"Vzz_1e21_V_per_m2": 2.83, "asymmetry": 0.05, "isotope": "2H", "quadrupole_coupling_size_MHz": 0.196, "highest_NQR_line_MHz": 0.149}, "H13": {"Vzz_1e21_V_per_m2": 2.77, "asymmetry": 0.04, "isotope": "2H", "quadrupole_coupling_size_MHz": 0.191, "highest_NQR_line_MHz": 0.145}, "H14": {"Vzz_1e21_V_per_m2": 2.73, "asymmetry": 0.08, "isotope": "2H", "quadrupole_coupling_size_MHz": 0.189, "highest_NQR_line_MHz": 0.145}, "H15": {"Vzz_1e21_V_per_m2": 2.82, "asymmetry": 0.02, "isotope": "2H", "quadrupole_coupling_size_MHz": 0.195, "highest_NQR_line_MHz": 0.147}, "H16": {"Vzz_1e21_V_per_m2": 2.76, "asymmetry": 0.03, "isotope": "2H", "quadrupole_coupling_size_MHz": 0.19, "highest_NQR_line_MHz": 0.144}, "H17": {"Vzz_1e21_V_per_m2": 2.7, "asymmetry": 0.03, "isotope": "2H", "quadrupole_coupling_size_MHz": 0.186, "highest_NQR_line_MHz": 0.141}, "N1": {"Vzz_1e21_V_per_m2": -5.05, "asymmetry": 0.04, "Vzz_axis": "at 90° to its shortest bond (to C)", "isotope": "14N", "quadrupole_coupling_size_MHz": 2.5, "highest_NQR_line_MHz": 1.9}, "N2": {"Vzz_1e21_V_per_m2": -6.92, "asymmetry": 0.74, "Vzz_axis": "towards a neighbouring C", "isotope": "14N", "quadrupole_coupling_size_MHz": 3.42, "highest_NQR_line_MHz": 3.19}, "N3": {"Vzz_1e21_V_per_m2": -6.9, "asymmetry": 0.69, "Vzz_axis": "towards a neighbouring C", "isotope": "14N", "quadrupole_coupling_size_MHz": 3.41, "highest_NQR_line_MHz": 3.15}}}, "structure": {"cell": {"a": 7.443, "b": 8.746, "c": 9.918, "alpha": 79.48, "beta": 84.41, "gamma": 80.1}, "sites": [["C", "2i", 0.0457, 0.2709, 0.4866], ["C", "2i", 0.0487, 0.86, 0.7238], ["C", "2i", 0.1024, 0.924, 0.8407], ["C", "2i", 0.1192, 0.7911, 0.4965], ["C", "2i", 0.1601, 0.2635, 0.37], ["C", "2i", 0.1616, 0.857, 0.6064], ["C", "2i", 0.1952, 0.3357, 0.03], ["C", "2i", 0.1961, 0.7301, 0.2622], ["C", "2i", 0.2355, 0.1906, 0.1397], ["C", "2i", 0.2378, 0.7903, 0.3747], ["C", "2i", 0.2831, 0.4648, 0.7897], ["C", "2i", 0.316, 0.3181, 0.899], ["C", "2i", 0.3372, 0.3243, 0.355], ["C", "2i", 0.396, 0.8605, 0.3595], ["H", "2i", 0.0089, 0.0295, 0.8608], ["H", "2i", 0.0881, 0.3221, 0.5675], ["H", "2i", 0.0519, 0.3534, 0.0067], ["H", "2i", 0.1059, 0.8375, 0.9355], ["H", "2i", 0.1404, 0.4892, 0.7636], ["H", "2i", 0.2156, 0.4403, 0.0687], ["H", "2i", 0.2376, 0.9568, 0.8142], ["H", "2i", 0.2207, 0.0846, 0.1014], ["H", "2i", 0.2839, 0.9101, 0.5999], ["H", "2i", 0.2893, 0.2163, 0.8586], ["H", "2i", 0.3128, 0.5679, 0.8263], ["H", "2i", 0.3475, 0.381, 0.4422], ["H", "2i", 0.3495, 0.4096, 0.2609], ["H", "2i", 0.3755, 0.174, 0.1692], ["H", "2i", 0.3694, 0.4517, 0.6955], ["H", "2i", 0.4513, 0.2274, 0.3537], ["H", "2i", 0.4603, 0.2936, 0.9221], ["N", "2i", 0.1132, 0.1977, 0.2655], ["N", "2i", 0.16, 0.6826, 0.1675], ["N", "2i", 0.4744, 0.0791, 0.6521]], "relaxed_in": "r²SCAN+rVV10", "starting_structure": "a measured one from the Crystallography Open Database"}, "ground_state": {"method": "r²SCAN+rVV10", "program": "dft", "energy_above_hull_meV_per_atom": 166, "magnetic_order": "none"}, "notes_on_the_results": {"notes": ["By Löwdin's projections, N1's p orbital along the axis of Vzz holds 1.46 electrons, and the two across it 1.19 each on average; N2's p orbital along the axis of Vzz holds 1.48 electrons, and the two across it 1.15 each on average; N3's p orbital along the axis of Vzz holds 1.48 electrons, and the two across it 1.15 each on average. These counts move charge from anions to cations, so they compare only between sites with like neighbours, and to about 0.03 electron. In our tests such counts followed large changes of a gradient, but not always those of about 10%."]}, "run_times": {"this_property": ["r²SCAN+rVV10 single point with electric field gradients (68 atoms, 72 k-points): 24 s on 16 vCPUs (AMD EPYC).", "r²SCAN+rVV10 single point (68 atoms, 72 k-points): 56 s on 16 vCPUs (Intel Xeon).", "Together these used 21 vCPU-minutes."]}}